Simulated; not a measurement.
{"formula": "Al4B6O15", "space_group": "R3", "property": "surface energy and band edges", "of": {"face": "(4 0 -4 1)", "terminations": ["3 O (out of B2O5), with 2 B (out of AlB2O) at 0.64 Å, 2 Al (out of Al3BO) at 0.90 Å, 2 O (out of BO3) at 1.60 Å, 3 O (out of 5 O) at 1.97 Å and B2O5 at 2.28 Å beneath it as cut", "2 O (out of 5 O), with BO (out of BO3) at 0.37 Å, AlBO (out of Al3BO) at 1.03 Å, AlO (out of AlB2O) at 1.39 Å, B2O2 (out of B2O5) at 2.01 Å and 5 O at 2.30 Å beneath it as cut"]}, "method": {"name": "r²SCAN on a slab", "program": "dft"}, "notes": ["The cut isn't flat, but goes round some atoms.", "The cut breaks 13.2 Al–O (1.84 to 1.94 Å) bonds per nm², for the two new faces together.", "The slab's two sides differ, so its energy and stress are their means, and any pair of numbers is in the order of the terminations.", "The slab is bare and stoichiometric. A learned potential (PET-OMat) chose its cut.", "The remaining notes are on the crystal's structure and ground state.", "The gap in r²SCAN is typically 20 to 30% too narrow, by our tests."], "caution": "Some of these results are doubtful; see the notes after them.", "structure": {"cell": {"a": 11.44, "c": 6.48}, "sites": [["Al", "3a", 0, 0, 0], ["Al", "9b", 0.0243, 0.7675, 0.0578], ["B", "9b", 0.185, 0.0422, 0.3136], ["B", "9b", 0.1968, 0.1356, 0.6579], ["O", "9b", 0.0578, 0.155, 0.1805], ["O", "9b", 0.0702, 0.6844, 0.2594], ["O", "9b", 0.1549, 0.1176, 0.8594], ["O", "9b", 0.1622, 0.0274, 0.5254], ["O", "9b", 0.1748, 0.7979, 0.8999]], "relaxed_in": "r²SCAN", "starting_structure": "a calculated one from the Materials Project", "slab": {"atoms": 200, "thickness_A": 18.5, "surface_cell": {"a": 10.88, "b": 10.88, "gamma": 63.5}}}, "values": {"mean_surface_energy_J_per_m2": null, "ionisation_energy_eV": null, "electron_affinity_eV": null}, "ground_state": {"method": "r²SCAN", "program": "dft", "energy_above_hull_meV_per_atom": 0, "magnetic_order": "none"}, "notes_on_the_results": {"notes": ["As cut, the slab has an electric field inside, from a polar cut or from charge that passes between its sides, and it wasn't relaxed. Another termination of this face needn't have one. Such a field tilts a slab's levels, and makes its energy depend on its thickness. So its figures are unreliable, and none is given as a value."], "on_the_method": {"known_error": "None applies, since it gives no value."}}, "run_times": {"this_property": ["The learned potential PET-OMat, first guess at the structure, which DFT may not use (25 atoms): 11 s on 4 vCPUs (Intel Xeon).", "The learned potential PET-OMat, screening and relaxations of candidate slabs, 5 runs (at most 128 atoms): from 3.1 min (1 face) to 16 min (13 faces) on 16 vCPUs (AMD EPYC), summing to 32 min.", "r²SCAN single point, 19 runs: from 16 s (50 atoms, 12 k-points, cell with vacuum) to 6.8 min (200 atoms, 25 k-points, cell with vacuum) on 16 vCPUs (AMD EPYC), summing to 29 min.", "r²SCAN single point, 7 runs: from 19 s (25 atoms, 44 k-points) to 27 s (50 atoms, 4 k-points, cell with vacuum) on 4 vCPUs (AMD EPYC), summing to 2.8 min.", "r²SCAN relaxation in a fixed cell, 6 runs (cell with vacuum): from 25 s (50 atoms, 9 k-points, 6 steps) to 2.4 min (150 atoms, 6 k-points, 14 steps) on 16 vCPUs (AMD EPYC), summing to 5.1 min.", "r²SCAN single point with band energies, 3 runs (cell with vacuum): from 43 s (75 atoms, 12 k-points, bands at 20 k-points) to 2.5 min (150 atoms, 8 k-points, bands at 17 k-points) on 16 vCPUs (AMD EPYC), summing to 4.0 min.", "r²SCAN single point with band energies, 2 runs (25 atoms, bands at 1 k-point): 9 s (3×3×3 k-mesh) and 9 s (28 k-points) on 4 vCPUs (AMD EPYC).", "HSE06 single point, 4 runs: from 12 s (25 atoms, 3×3×3 k-mesh) to 98 s (100 atoms, 4 k-points, cell with vacuum) on 16 vCPUs (AMD EPYC), summing to 2.9 min.", "Together these used 20 vCPU-hours.", "These runs were for 6 cuts of its faces together."]}}